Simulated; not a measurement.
{"formula": "Li4Hf3S8", "space_group": "R-3m", "property": "effective masses", "method": {"name": "r²SCAN without spin–orbit coupling or phonons, as the bare bands' conductivity masses, averaged over each edge's carriers at 300 K", "program": "The DFT code and BoltzTraP2 26.3.1", "known_error": "In our tests against HSE06 with spin–orbit coupling, r²SCAN's mean masses were 8% off for the electrons of 12 semiconductors and 13% off for the holes of nine, which were mostly too light."}, "notes": ["A carrier's mass is the harmonic mean over directions.", "The distance to the next band is the least at one k-point, among the states within 0.1 eV of the edge.", "Spin–orbit coupling splits a degenerate valence top, and can make the holes' density-of-states mass lighter.", "The remaining notes are on the crystal's structure and ground state.", "The gap in r²SCAN is typically 20 to 30% too narrow, by our tests."], "values": {"electron_mass_mₑ": 0.72, "electron_masses_by_direction_mₑ": {"in the ab plane": 0.56, "along c": 1.7}, "electron_density_of_states_mass_mₑ": 1.5, "effective_density_of_conduction_states_at_300_K_per_cm3": 4.4e+19, "conduction_bottom_at": "Γ", "distance_to_the_next_conduction_band_eV": 0.0, "hole_mass_mₑ": 0.86, "hole_masses_by_direction_mₑ": {"in the ab plane": 0.6, "along c": 7.0}, "hole_density_of_states_mass_mₑ": 2.0, "effective_density_of_valence_states_at_300_K_per_cm3": 7.2e+19, "valence_top_at": "Γ", "distance_to_the_next_valence_band_eV": 0.0}, "structure": {"cell": {"a": 7.355, "c": 19.292}, "sites": [["Li", "3a", 0, 0, 0], ["Li", "3b", 0, 0, 0.5], ["Li", "6c", 0, 0, 0.3653], ["Hf", "9d", 0.5, 0, 0.5], ["S", "6c", 0, 0, 0.2409], ["S", "18h", 0.1613, 0.8387, 0.0919]], "relaxed_in": "r²SCAN", "starting_structure": "a calculated one from the Alexandria database"}, "ground_state": {"method": "r²SCAN", "program": "dft", "energy_above_hull_meV_per_atom": 33, "magnetic_order": "none"}, "notes_on_the_results": {"notes": ["Two bands meet at the conduction bottom, to within 5 meV.", "Two bands meet at the valence top, to within 5 meV."]}, "run_times": {"this_property": ["r²SCAN single point with band energies (15 atoms, 3×3×3 k-mesh, bands at 32 k-points): 14 s on 4 vCPUs (Intel Xeon).", "r²SCAN single point with band energies, 5 runs (15 atoms, 3×3×3 k-mesh): from 8 s (bands at 181 k-points) to 18 s (bands at 320 k-points) on 16 vCPUs (Intel Xeon), summing to 68 s.", "BoltzTraP2, band interpolation and Boltzmann transport (15 atoms, 6 bands, 663 irreducible k-points): 13 s on 4 vCPUs (AMD EPYC).", "Together these used 20 vCPU-minutes."]}}